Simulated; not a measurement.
{"material": "amorphous Hf₂Si₂O₅N₂", "defect": "Ga in place of Si", "method": "These results are calculated by density functional theory, in the hybrid HSE06 unless a key names another functional. The film is modelled by 6 periodic cells, with no surface, which were chosen from 12 for a low energy, a wide gap and few dangling bonds. First the learned potential PET-MAD-S 1.6 quenched them from the melt at about 70 K/ps, with springs to keep hot anions from pairing. r²SCAN then aged each by keeping whichever of over 100 local disturbances lowered it, and r²SCAN+rVV10 relaxed it to zero stress. Plain r²SCAN then relaxed its atoms once more. Each site is a random Si atom of a cell. The film only relaxes about the defect, and isn't melted or annealed with it, so an impurity that was there during growth may be bonded otherwise. Our plane-wave PAW DFT code relaxed each charge at fixed volume and spin, first in r²SCAN (500 eV) from distorted starts and from the neighbouring charges' structures, and then in HSE06 (450 eV) from the best of those, at Γ. Spin–orbit coupling and zero-point motion are left out. Charged cells have Kumagai and Oba's correction, and vertical levels that of Gake et al., both in our own code, with the film's dielectric constants from perturbation theory in r²SCAN, at Γ in one to three of its cells.", "known_error": "In our tests, mostly on vacancies, H and main-group guests in oxides and nitrides, a site's thermodynamic level in HSE06 moved by 0.05 eV in VASP at the same structures (root mean square), by 0.2 in a cell four times as large, and by 0.2 with 60% more starts, which moved a mean of six sites by 0.1. Most hardly moved, and a few by 1 eV or more. Those starts moved HSE06's vertical levels by 0.4 eV, and formation energies in both HSE06 and r²SCAN by 0.2, apart from two sites in Si₃N₄. Where we compared them, HSE06's gaps of such cells lay from about 1.5 eV under measured ones (SiO₂ and AlN) to about 1 over (Nb₂O₅), so whether a level near an edge is in a real film's gap isn't settled.", "check_against_measurements": "We found no measured level of an identified defect in an amorphous nitride. In HSE06, eleven vertical levels in amorphous oxides were 0.9 eV from measured absorption, photoemission and detrapping energies (root mean square), which misses our bar of 0.6, though an absorption also has the attraction that these leave out. The error in a change was 1.2 eV, against 2.1 for predicting none. HSE06's thermodynamic levels in two silicate glasses failed against redox potentials in melts: under 80% of pairs were in order, and changes were worse than predicting none. A melt compensates each charge and these cells don't, and the errors follow the defect's charge, by about 1 eV for each unit.", "definitions": "A level is the Fermi level at which two relaxed charges are equal in energy, whatever barrier lies between them. A vertical level keeps the atoms of its first charge, and has no attraction between electron and hole. Each method's edges are its own highest filled and lowest empty levels of the same cell with nothing added. They can be tail states, and they and the film's own traps can lie on the miscoordinated atoms that a fast quench leaves. U is the level at which a charge gains an electron less that at which it loses one. It is given only at sites where every carrier is on or beside the defect, and the spin on the Ga changes in both steps with no bond between anions made or broken, so its mean needn't be the difference of the mean levels. A carrier counts as spread if under about half of it lies in a sphere of 15 atoms' volume. So small a cell can't hold a shallow, hydrogen-like state. A state with no unpaired electron is spin-restricted. Each method has its own state of each charge, which is the lowest that it found, except that one with a spread carrier has to be 0.7 eV lower to count, and one with a carrier trapped elsewhere 0.5 eV. Charges that weren't tried can be lower, as the film itself can trap further carriers. A bond is any contact within 0.45 Å of the covalent radii's sum that no third atom bridges at over 80°. Formation energies have the Fermi level at the method's own valence edge, and exchange atoms with α-Ga and Si. They leave out what the glass itself gained, where undoing the defect shows a gain. If the Ga held all the change, its formal valence would be the charge plus 4. An atom's spin or share is that in its Voronoi cell.", "charges_tried": ["0", "−1", "−2", "−3"], "site": "4 of 6", "place_angstrom": [8.36, 2.63, 4.15], "bonds_of_the_Si_that_was_there_in_r2scan": "O at 1.61, O at 1.63, O at 1.64, O at 1.66 Å", "the_host_cells_atoms_by_number_of_bonds_in_r2scan": {"Hf": {"5": 7, "6": 10, "7": 2, "9": 1}, "N": {"3": 12, "4": 8}, "O": {"2": 21, "3": 29}, "Si": {"4": 19, "5": 1}}, "structure_before_relaxing_made_from_the_r2scan_host": {"lattice_angstrom": [[10.876, -0.064, -0.208], [-0.064, 11.077, -0.252], [-0.207, -0.256, 11.695]], "positions_angstrom": {"Hf1": [4.78, 10.76, 4.33], "Hf2": [4.6, 4.97, 7.13], "Hf3": [8.33, 6.34, 6.22], "Hf4": [5.16, 3.08, 9.85], "Hf5": [0.09, 10.51, 6.63], "Hf6": [8.18, 7.62, 2.85], "Hf7": [7.34, 10.61, 2.22], "Hf8": [6.65, -0.38, 10.93], "Hf9": [1.3, 1.28, 0.93], "Hf10": [2.22, 3.99, 10.44], "Hf11": [4.92, 8.63, 1.07], "Hf12": [3.78, 6.69, 9.64], "Hf13": [10.32, 2.46, 8.62], "Hf14": [0.69, 7.73, 10.58], "Hf15": [10.52, 0.1, 3.29], "Hf16": [7.01, 2.77, 0.82], "Hf17": [1.5, 6.82, 6.31], "Hf18": [8.03, 11.08, 7.68], "Hf19": [4.77, 5.28, 1.6], "Hf20": [4.99, 7.99, 6.64], "N21": [1.23, 8.74, 6.93], "N22": [5.94, 4.15, 11.49], "N23": [5.22, 6.91, -0.14], "N24": [10.38, 5.94, 6.03], "N25": [1.42, 2.44, 9.31], "N26": [2.34, 0.2, 10.92], "N27": [2.92, 3.88, 3.04], "N28": [2.6, 6.42, 4.58], "N29": [2.5, 8.68, 9.62], "N30": [9.64, 3.83, 10.02], "N31": [3.97, 4.68, 9.17], "N32": [8.99, 10.16, 6.06], "N33": [3.35, 6.75, 7.4], "N34": [7.63, 6.15, 10.36], "N35": [4.21, 8.77, 4.86], "N36": [0.73, 7.76, 0.91], "N37": [2.93, 9.2, 0.6], "N38": [7.1, 5.98, 1.68], "N39": [9.95, 5.52, 0.33], "N40": [0.99, 3.45, 0.55], "O41": [4.41, 1.54, 3.95], "O42": [8.0, 5.79, 4.16], "O43": [3.06, 1.56, 1.74], "O44": [8.05, 7.36, 7.91], "O45": [10.43, 0.84, 11.08], "O46": [8.97, 2.98, 0.71], "O47": [1.92, 6.05, 10.22], "O48": [5.91, 6.26, 6.28], "O49": [10.16, 6.56, 9.58], "O50": [6.83, 10.48, 4.31], "O51": [2.95, 5.06, 0.72], "O52": [0.26, 1.72, 2.59], "O53": [1.83, -0.13, 8.32], "O54": [3.73, 4.13, 5.65], "O55": [3.91, 1.2, 8.81], "O56": [4.19, 7.27, 2.45], "O57": [6.6, 0.81, 1.16], "O58": [8.64, 1.17, 3.49], "O59": [5.48, 5.11, 3.51], "O60": [5.2, 10.19, 2.43], "O61": [0.64, 0.15, 5.17], "O62": [4.99, 0.52, 6.43], "O63": [2.11, 8.69, 3.16], "O64": [3.95, 9.69, 7.68], "O65": [9.67, 3.47, 4.57], "O66": [7.55, 3.47, 2.97], "O67": [4.72, 9.78, 11.01], "O68": [9.97, 7.06, 2.67], "O69": [0.77, 10.41, 1.72], "O70": [10.16, 0.51, 8.09], "O71": [6.14, -0.03, 8.81], "O72": [5.58, 7.3, 8.75], "O73": [7.81, 8.03, 4.84], "O74": [7.32, 2.53, 5.41], "O75": [7.0, 8.71, 1.55], "O76": [5.14, 3.16, 1.84], "O77": [10.6, 3.35, 6.96], "O78": [6.58, 9.43, 6.66], "O79": [10.43, 9.32, 10.37], "O80": [1.26, 4.31, 5.27], "O81": [3.6, 2.69, 10.92], "O82": [8.03, 4.54, 6.93], "O83": [9.02, 9.62, 2.91], "O84": [6.49, 1.7, 10.66], "O85": [7.12, 8.82, 10.09], "O86": [5.87, 3.34, 7.69], "O87": [8.47, -0.17, 9.84], "O88": [0.91, 5.44, 2.44], "O89": [8.6, 10.68, 0.28], "O90": [8.11, 2.01, 7.83], "Si91": [10.18, 3.81, 0.02], "Si92": [-0.07, 6.49, 1.67], "Si93": [9.51, 10.56, 10.77], "Si94": [2.67, 4.69, 4.55], "Si95": [1.86, 4.35, 1.74], "Si96": [4.78, 0.11, 7.95], "Si97": [7.03, 5.05, 3.13], "Si98": [7.62, 9.53, 5.4], "Si99": [3.04, 9.82, 10.88], "Si100": [2.33, 9.36, 8.07], "Si101": [9.25, 5.5, 10.38], "Si102": [1.62, 9.0, 1.64], "Si103": [3.32, 7.76, 3.81], "Si104": [7.16, 7.45, 9.27], "Si105": [10.62, 4.28, 5.64], "Si106": [7.31, 3.11, 6.94], "Si107": [6.72, 6.01, -0.08], "Si108": [2.34, 1.04, 9.47], "Si109": [3.94, 2.45, 2.72], "Ga110": [8.36, 2.63, 4.15]}}, "gap_in_hse06_ev": 4.31, "gap_in_r2scan_ev": 3.32, "levels": [{"charges": "0/−1", "above_valence_edge_in_hse06_ev": 0.95, "below_conduction_edge_in_hse06_ev": 3.36, "above_valence_edge_in_r2scan_ev": 0.34, "notes_on_hse06": ["Here a carrier lies mainly on the film's atoms beyond the defect's first neighbours at charge 0, in a trap that the film has anyway or that the defect made."]}, {"charges": "−1/−2", "above_valence_edge_in_hse06_ev": 4.31, "below_conduction_edge_in_hse06_ev": 0.0, "above_valence_edge_in_r2scan_ev": 3.56, "notes_on_hse06": ["Here it lies above the conduction edge, so charge −2 is at best metastable."]}, {"charges": "−2/−3", "above_valence_edge_in_hse06_ev": 3.32, "below_conduction_edge_in_hse06_ev": 0.99, "above_valence_edge_in_r2scan_ev": 2.59}, {"charges": "−1/−3", "above_valence_edge_in_hse06_ev": 3.82, "below_conduction_edge_in_hse06_ev": 0.49, "above_valence_edge_in_r2scan_ev": 3.08}], "vertical_levels": [{"from_charge": "−2", "to_charge": "−1", "above_valence_edge_in_hse06_ev": 2.09, "below_conduction_edge_in_hse06_ev": 2.22}], "u_by_charge_in_hse06_ev": {"−2": -0.99}, "states_in_hse06": [{"charge": "0", "unpaired_electrons": 1, "carriers": "some trapped elsewhere in the film", "lowest_of_the_charges_tried_at_fermi_levels": "below 0.95 eV", "formation_energy_in_r2scan_ev": 3.69, "bonds_of_the_added_Ga": "O at 1.79, O at 1.83, O at 1.84, O at 1.86 Å", "atoms_with_most_spin": [{"atom": "N26", "spin": 0.83, "from_the_added_atom_angstrom": 7.5, "bonds": "Si at 1.73, Si at 1.76, Hf at 2.46 Å"}], "unpaired_electrons_tried_in_either_method": [1], "starts": {"HSE06": 3, "r²SCAN": 9}, "largest_force_ev_per_angstrom": 0.014, "relaxed_positions_of_atoms_that_moved_over_0.15_angstrom": {"Hf9": [1.18, 1.32, 1.06], "O41": [4.27, 1.47, 3.9], "O53": [1.85, -0.06, 8.47], "O58": [8.7, 0.98, 3.39], "O65": [9.87, 3.66, 4.48], "O74": [7.25, 2.44, 5.56], "O80": [1.38, 4.51, 5.51], "O81": [3.44, 2.43, 10.67], "O90": [8.11, 2.1, 7.97], "Si108": [2.5, 1.27, 9.53]}}, {"charge": "−1", "unpaired_electrons": 0, "lowest_of_the_charges_tried_at_fermi_levels": "above 0.95 eV and below 3.82 eV", "formation_energy_in_r2scan_ev": 4.03, "correction_included_in_hse06_ev": 0.11, "bonds_of_the_added_Ga": "O at 1.79, O at 1.83, O at 1.84, O at 1.86 Å", "unpaired_electrons_tried_in_either_method": [0], "starts": {"HSE06": 1, "r²SCAN": 9}, "largest_force_ev_per_angstrom": 0.019, "relaxed_positions_of_atoms_that_moved_over_0.15_angstrom": {"O58": [8.68, 1.0, 3.35], "O65": [9.89, 3.59, 4.55], "O74": [7.28, 2.39, 5.59], "O80": [1.4, 4.52, 5.54], "O90": [8.14, 2.11, 8.0]}}, {"charge": "−2", "unpaired_electrons": 1, "carriers": "on or beside the defect", "formation_energy_in_r2scan_ev": 7.6, "correction_included_in_hse06_ev": 0.41, "bonds_of_the_added_Ga": "O at 1.84, O at 1.91, O at 1.94 Å", "atoms_with_most_spin": [{"atom": "Ga110", "spin": 0.55}, {"atom": "O65", "spin": 0.1, "from_the_added_atom_angstrom": 1.8, "bonds": "Si at 1.59, Ga at 1.84 Å"}], "other_minima": [{"uncorrected_energy_over_this_in_hse06_ev": -0.2, "unpaired_electrons": 1, "carriers": "some trapped elsewhere in the film"}], "unpaired_electrons_tried_in_either_method": [1], "starts": {"HSE06": 2, "r²SCAN": 17}, "largest_force_ev_per_angstrom": 0.027, "relaxed_positions_of_atoms_that_moved_over_0.15_angstrom": {"Hf4": [5.05, 3.08, 9.97], "Hf13": [10.37, 2.64, 8.59], "Hf18": [8.01, 11.45, 7.55], "N30": [9.97, 4.03, 10.06], "N32": [8.9, 10.12, 6.21], "O44": [8.01, 7.19, 7.86], "O46": [8.95, 3.0, 0.52], "O49": [10.14, 6.71, 9.65], "O54": [3.91, 4.16, 5.69], "O58": [8.71, 0.99, 3.18], "O61": [0.53, 0.05, 5.18], "O62": [4.64, 0.49, 6.41], "O65": [10.07, 3.69, 4.31], "O66": [7.55, 3.49, 2.8], "O70": [10.14, 0.74, 7.91], "O72": [5.57, 7.04, 8.71], "O74": [7.18, 1.65, 6.47], "O78": [6.39, 9.34, 6.55], "O80": [1.47, 4.56, 5.57], "O81": [3.49, 2.73, 11.03], "O82": [7.85, 4.36, 6.59], "O85": [7.03, 8.78, 9.91], "O86": [5.88, 3.48, 7.99], "O89": [8.58, 10.61, 0.13], "O90": [8.25, 2.44, 8.49], "Si94": [2.83, 4.74, 4.64], "Si105": [10.71, 4.39, 5.58], "Si106": [7.3, 3.03, 7.3], "Ga110": [8.58, 2.61, 4.18]}}, {"charge": "−3", "unpaired_electrons": 0, "carriers": "on or beside the defect", "lowest_of_the_charges_tried_at_fermi_levels": "above 3.82 eV", "formation_energy_in_r2scan_ev": 10.18, "correction_included_in_hse06_ev": 0.89, "bonds_of_the_added_Ga": "O at 1.82, O at 1.83, O at 2.01, Si at 2.39 Å", "other_minima": [{"uncorrected_energy_over_this_in_hse06_ev": 0.66, "unpaired_electrons": 2, "carriers": "some trapped elsewhere in the film"}], "unpaired_electrons_tried_in_either_method": [0, 2], "starts": {"HSE06": 3, "r²SCAN": 31}, "largest_force_ev_per_angstrom": 0.015, "relaxed_positions_of_atoms_that_moved_over_0.15_angstrom": {"Hf1": [4.91, 10.71, 4.25], "Hf2": [4.72, 4.86, 7.1], "Hf6": [7.92, 7.08, 2.88], "Hf7": [7.6, 10.51, 2.14], "Hf13": [10.28, 2.65, 8.62], "Hf18": [8.03, 11.46, 7.45], "Hf19": [4.96, 5.25, 1.72], "N30": [9.74, 3.95, 10.11], "N36": [0.6, 7.93, 0.98], "N38": [6.98, 5.85, 1.55], "O42": [7.77, 5.56, 4.37], "O46": [8.95, 3.12, 0.8], "O50": [6.93, 10.35, 4.21], "O51": [3.11, 5.01, 0.76], "O54": [3.58, 4.11, 5.76], "O57": [6.75, 0.76, 1.12], "O58": [8.68, 1.08, 3.3], "O59": [5.37, 5.04, 3.68], "O65": [9.75, 3.46, 4.73], "O66": [6.22, 3.85, 5.81], "O68": [9.82, 6.94, 2.75], "O69": [0.96, 10.55, 1.72], "O70": [10.14, 0.75, 7.86], "O71": [6.16, 0.06, 8.68], "O74": [7.67, 1.84, 6.09], "O75": [7.02, 8.56, 1.75], "O76": [5.26, 3.12, 1.98], "O77": [10.86, 3.63, 7.1], "O78": [6.46, 9.37, 6.53], "O79": [10.5, 9.39, 10.19], "O80": [1.23, 4.57, 5.23], "O82": [8.18, 4.55, 7.11], "O83": [9.32, 9.73, 2.69], "O86": [5.91, 3.34, 8.02], "O87": [8.48, -0.16, 9.65], "O88": [1.03, 5.62, 2.39], "O89": [8.62, 10.59, 0.09], "O90": [8.16, 2.34, 8.33], "Si93": [9.52, 10.58, 10.58], "Si97": [6.66, 4.36, 4.32], "Si106": [7.29, 3.17, 7.09], "Ga110": [8.22, 2.55, 4.28]}}]}